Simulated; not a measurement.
{"what": "Modifying a surface, as before an etch: added HCl, on hydroxylated monoclinic HfO₂(001), with 7.6 bridging OH per nm²", "coverage": "2 HCl molecules in the cell, which is 1.9 per nm², or 1/2 for each (1×1) cell of the unreconstructed face", "series": "The coverage changes, through 1, 2, 4, 6 and 8 in the cell.", "method": "Plane-wave PAW DFT in our DFT code, with a smooth cutoff centred on 570 eV, a Γ-centred 2×2 mesh, a dipole correction, and Gaussian smearing of 0.02 eV, extrapolated to zero. Slabs and gases were relaxed in r²SCAN+rVV10. RPBE, rev-vdW-DF2 and HSE06 are single points on the r²SCAN+rVV10 structures and lattice, and of those only rev-vdW-DF2 has dispersion. The cell keeps the untreated lattice, so a modified layer can be strained. Energies have no zero-point, thermal or spin–orbit terms, and none is a barrier. Each slab's energy had a search for lower electronic states, spin-polarised ones included (a lighter one in HSE06). Each gas is the lowest of a few shapes, in each functional's own lowest spin, which needn't be the measured ground state.", "starting_surface": "Hf₃₂H₁₆O₇₂, over 105.5 Å². The slab was cut from the bulk crystal, with 4 trilayers, of which the lowest is held. Water was split on it, at places that were sought with the learned potential PET-MAD and ranked in r²SCAN+rVV10. Its back has the same ending, which is held too.", "search": "Basin hopping with short anneals, on the learned potentials PET-MAD-XS and PET-MAD-S (1.6), which have no spin, tried 5,694 structures, with the added atoms on the surface, in its bonds and beneath it. The lowest structures on like materials and with other added elements were also tried here, first on a learned potential. The surface's own atoms could move, but none was added or lost. A structure didn't count if a molecule had come off (but for a hydride that hydrogen bonds hold), if two like added atoms had bonded, if one lay among the held atoms, or if it stood over 6 Å above the starting top. DFT calculated 16 of them and relaxed 11, with PET-MAD-S choosing the optimiser's steps. The lowest in this cell needn't be the real surface's form, nor one that it can reach.", "known_errors": "This surface's values haven't been checked against measurements. On elemental metals, r²SCAN+rVV10 overbound 14 measured adatoms by a mean 12% of their bonds (0.41 eV), and RPBE erred by 5%. Against nine measured enthalpies of reactions among main-group gases, the bare electronic energies were off by a mean 2% (0.16 eV) in r²SCAN+rVV10, 8% in RPBE, 5% in rev-vdW-DF2 and 2% in HSE06. Against four of tungsten's fluorides, which also lack spin–orbit coupling, r²SCAN+rVV10 overbound by a mean 7% (0.9 eV). Removal energies haven't been checked against measurements, and aren't etch rates. They can jump by several eV between coverages, with how well the hole heals. Of about 1,600 whose remaining atoms another calculation also reached, a fifth were over 10% lower with the rest in its lowest known form. RPBE's removal energies can be far below the others'. In one test each on Si, TiN and HfO₂, relaxing the slabs in RPBE at its own volume raised them by 1, 5 and 19% (up to 0.65 eV), which closed under a fifth of that difference. A second search, twice as hard and from another seed, ended over 0.05 eV a cell above or below the first in 3 of 78 plain overlayers, and in 33 of 76 rebuilt layers. Those 33 differed by a median 3% of the mean reaction energy (0.04 eV), and four by over 10%. On the same structures and one k-point, VASP differed from our DFT code by a mean 0.7% in both 173 reaction energies (0.01 eV) and 100 removal energies (0.03 eV).", "lowest_structure_in_r²SCAN+rVV10": "The added atoms lie on the surface, and break none of its back bonds. Still whole: 0 of the 2 HCl.", "reaction_energies_eV (negative is downhill)": [{"reaction": "HCl(g) → HCl(surface, split or whole)", "mean_from_the_starting_surface": {"r²SCAN+rVV10": -1.74, "RPBE": -0.78, "rev-vdW-DF2": -1.47, "HSE06": -1.39}, "methods_on_its_sign": "they agree", "mean_from_1_to_2_in_the_cell": {"r²SCAN+rVV10": -1.76, "RPBE": -0.76, "rev-vdW-DF2": -1.48, "HSE06": -1.42}}], "taking_off_an_atom": {"about": "The energy to take one atom of the surface into the gas, alone or with ligands from within 5 Å. PET-MAD-S ranked up to 12 unlike atoms that have enough within that reach, mostly with only their own and the nearest others, and DFT relaxed what the easiest of those left behind. That had no further search, so each value is an upper bound on its reaction's energy in this cell. A lone atom was taken from a modified site. Bonds and moves are net changes, since a like atom can drop into the hole. Only these products were tried.", "from_this_surface": [{"leaves_as": "H₂O(g)", "its_unpaired_electrons_in_r²SCAN+rVV10": 0, "energy_eV": {"r²SCAN+rVV10": 1.98, "RPBE": 0.65, "rev-vdW-DF2": 1.65, "HSE06": 1.47}, "methods_on_the_sign": "they agree", "bonds_cut": {"Hf–O": 2, "O–H": 1}, "its_ligands": "It had 1 of its 2 ligands, and took 1 from other atoms.", "atoms_tried": 10, "largest_move_of_the_rest_Å": 0.68}]}, "the_modified_layer": {"about": "All in r²SCAN+rVV10, as means over each group. For the surface's own atoms, two numbers are the values before and after the modification. Bonds are judged by distance. A back bond joins two of the starting surface's atoms, other than H and terminal groups, and counts as broken once it's 25% longer or another atom has gone into it. ICOHP (more negative for a stronger covalent bond, and not a bond energy) and the bond order ICOBI come from our DFT code's own, still provisional projection, and compare only between bonds of the same elements. Bader's charges are left out where their basins are in doubt. Löwdin's depend on the projection, and show only trends.", "added_atoms": [{"atoms": "2 Cl, bonded to 1 Hf", "height_over_those_Å": 2.36, "Bader_charge_e": -0.74, "Löwdin_charge_e": -0.49, "Cl–Hf": {"length_Å": 2.58, "ICOHP_eV": -3.58, "ICOBI": 0.56}}, {"atoms": "2 H, bonded to 1 O", "height_over_those_Å": 0.96, "Bader_charge_e": 0.62, "Löwdin_charge_e": 0.41, "H–O": {"length_Å": 0.966, "ICOHP_eV": -9.09, "ICOBI": 0.76}}], "lowest_and_highest_added_atom_over_the_starting_top_Å": [0.2, 0.76], "mean_distance_to_the_nearest_like_added_atom_Å": {"H": 5.09, "Cl": 5.09}, "the_surface's_atoms": [{"atoms": "2 Hf, bonded to 1 Cl of the added atoms", "rise_Å": 0.08, "Bader_charge_e": [2.69, 2.72], "change_of_Löwdin_charge_e": -0.02, "back_bonds_an_atom": {"before": 6.0, "kept": 6.0}, "kept_back_bonds": {"to": "O", "length_Å": [2.093, 2.128], "ICOHP_eV": [-5.05, -4.55], "ICOBI": [0.62, 0.537]}}, {"atoms": "2 O, bonded to 1 H of the added atoms", "rise_Å": -0.01, "Bader_charge_e": [-1.28, -1.3], "change_of_Löwdin_charge_e": 0.02, "back_bonds_an_atom": {"before": 2.0, "kept": 2.0}, "kept_back_bonds": {"to": "Hf", "length_Å": [1.985, 2.129], "ICOHP_eV": [-6.67, -4.41], "ICOBI": [0.88, 0.507]}}], "broken_back_bonds_in_the_cell": 0}, "levels_eV": {"about": "The edges are the highest filled and lowest empty levels on the mesh, from the vacuum over the top face. The whole slab's are often states of its untreated back. They are a thin slab's, which may be surface states, and aren't the bulk's ionisation energy or electron affinity.", "edges": {"r²SCAN+rVV10": {"before": {"whole_slab": [-7.09, -2.26]}, "after": {"whole_slab": [-7.29, -2.78]}}, "HSE06": {"before": {"whole_slab": [-7.82, -1.85]}, "after": {"whole_slab": [-7.92, -2.37]}}}, "rise_of_the_vacuum_level_over_the_held_atoms'_potential": {"r²SCAN+rVV10": 0.46, "RPBE": 0.49, "rev-vdW-DF2": 0.43, "HSE06": 0.46}}, "other_structures": {"others_that_r²SCAN+rVV10_relaxed_to_within_0.01_to_0.2_eV_a_cell": 3, "some_with_other_sites_or_bonds (which needn't be the next lowest)": [{"r²SCAN+rVV10_energy_above_this_one_eV_a_cell": 0.62, "added_atoms": "2 Cl bonded to 1 Hf; 2 H bonded to 1 O. Broken bonds of the surface's own: 1."}]}, "structure": {"about": "Relaxed in r²SCAN+rVV10, in Cartesian Å, and without its 76 deepest atoms.", "cell": [[10.179, 0.0, 0.0], [0.0, 10.368, 0.0], [0.0, 0.0, 31.0]], "added": ["Cl 9.60 0.98 14.23", "Cl 4.51 0.98 14.23", "H 2.14 1.36 13.67", "H 7.23 1.36 13.67"], "others": ["H 8.05 8.73 13.82", "H 2.96 8.73 13.82", "H 3.57 3.16 13.41", "H 8.66 3.16 13.41", "O 2.97 3.76 12.95", "O 8.06 3.76 12.95", "H 6.76 5.67 12.95", "H 1.67 5.67 12.95", "O 8.00 8.93 12.88", "O 2.91 8.93 12.88", "O 7.44 6.36 12.79", "O 2.35 6.36 12.79", "O 2.11 1.25 12.71", "O 7.20 1.25 12.71", "H 1.05 10.16 12.60", "H 6.14 10.16 12.60", "O 0.49 4.40 12.21", "O 5.58 4.40 12.21", "O 0.51 9.54 12.06", "O 5.60 9.55 12.05", "Hf 8.88 0.24 11.87", "Hf 3.79 0.24 11.87", "Hf 3.87 5.29 11.76", "Hf 8.96 5.29 11.76", "Hf 1.56 2.90 11.49", "Hf 6.65 2.90 11.49", "Hf 6.79 7.92 11.44", "Hf 1.70 7.92 11.44", "O 10.10 6.93 11.25", "O 5.01 6.93 11.25", "O 10.05 1.76 11.18", "O 4.96 1.76 11.18", "O 8.32 9.14 10.45", "O 3.23 9.14 10.45", "O 8.26 3.95 10.39", "O 3.17 3.95 10.39", "O 2.68 1.26 10.24", "O 7.77 1.26 10.24", "O 2.74 6.45 10.19", "O 7.82 6.45 10.19", "O 0.86 3.49 9.55", "O 5.95 3.49 9.55", "O 0.94 8.60 9.54", "O 6.03 8.60 9.54"]}, "run_times": ["r²SCAN+rVV10 relaxation of the starting surface in our DFT code, with other functionals' single points (120 atoms): 681 s on 16 vCPUs (AMD EPYC).", "r²SCAN+rVV10 relaxations of a gas in our DFT code, with other functionals' single points, 2 runs (2 to 3 atoms): 291 to 800 s each on 8 vCPUs (AMD EPYC).", "relaxations with the treatment undone, on the learned potential PET-MAD-S (1.6): 36 s on 16 vCPUs (AMD EPYC 9755).", "HSE06 single points in our DFT code, from r²SCAN+rVV10's states, 2 runs (120 to 124 atoms): 62 to 96 s each on one H200.", "basin hopping on the learned potentials PET-MAD-XS and PET-MAD-S (1.6), 2 runs (124 atoms): 1,456 to 1,819 s each on 16 vCPUs (AMD EPYC).", "r²SCAN+rVV10 relaxations of a coverage's candidates in our DFT code, with other functionals' single points (124 atoms): 2,580 s on 16 vCPUs (AMD EPYC).", "relaxations with a learned potential, and not DFT, 2 runs (124 atoms): 1 s each on one shared H100.", "r²SCAN+rVV10 relaxations of the surfaces that products leave behind, in our DFT code, with other functionals' single points (121 atoms): 1,131 s on 16 vCPUs (AMD EPYC)."]}